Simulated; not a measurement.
{"formula": "Tb3CuSnS7", "space_group": "P6_3", "property": "Raman spectrum", "method": {"name": "harmonic modes at Γ, from force constants, Born charges and Raman tensors by perturbation theory in r²SCAN, with Placzek's formula for a powder's areas at 532 nm and 300 K, off resonance", "program": "Our DFT code, with our own scripts for the modes, their symmetries and their areas", "known_error": "In our tests on 40 insulators, half of 110 measured Raman lines were met within 1.4%, and nine in ten within 7%; the line of largest area was the one that is measured strongest in 8 of 10 crystals (whose spectra we took from memory), and no efficiency was set against a measured one."}, "notes": ["Strongest means of largest area. Widths aren't calculated, and a narrow line may stand taller.", "Only a few kinds of bond are examined in naming a mode's motion, so it may also stretch others.", "Copper's filled 3d levels lie too high in r²SCAN, which often makes the gap far too narrow, so the electrons' response may be several times too large.", "Our tests of these vibrations against measurement had no crystal with a partly filled 4f shell in the core.", "Stability away from Γ wasn't calculated.", "The values leave out spin–orbit coupling.", "The remaining notes are on the crystal's structure and ground state.", "Tb is calculated as trivalent, with its 4f electrons held in the core, so their moment and levels are left out. Its PAW file is pslibrary's, regenerated with an added f projector that was set by agreement with VASP.", "r²SCAN puts Cu's and Ag's filled d levels too high, so such a compound's gap is typically 0.6 to 1.1 eV too narrow, and can close.", "The ground state's values with spin–orbit coupling are our DFT code's without it, plus the changes that VASP finds in r²SCAN, since our DFT code can't add it with our PAW files that hold 4f electrons in the core."], "caution": "Some of these results are doubtful; see the notes after them.", "values": {"lines_allowed_by_symmetry": 34, "strongest_line_cm-1": 348, "strongest_line_percent_of_area": 51, "strongest_line_efficiency_1e-9_per_cm_per_sr": 3300, "total_efficiency_1e-9_per_cm_per_sr": 6400, "lines": [{"frequency_cm-1": 36, "symmetry": "A", "area_percent_of_strongest": null, "kinetic_energy_and_motion": "Tb 87%"}, {"frequency_cm-1": 65, "symmetry": "E2", "area_percent_of_strongest": 1, "kinetic_energy_and_motion": "Tb 79%"}, {"frequency_cm-1": 73, "symmetry": "E1", "area_percent_of_strongest": "<1", "kinetic_energy_and_motion": "Tb 80%"}, {"frequency_cm-1": 73, "symmetry": "A", "area_percent_of_strongest": 2, "kinetic_energy_and_motion": "Cu 88%"}, {"frequency_cm-1": 79, "symmetry": "E2", "area_percent_of_strongest": "<1", "kinetic_energy_and_motion": "Tb 46%, Sn 42%"}, {"frequency_cm-1": 87, "symmetry": "E1", "area_percent_of_strongest": 1, "kinetic_energy_and_motion": "Sn 50%, Tb 33%"}, {"frequency_cm-1": 92, "symmetry": "E2", "area_percent_of_strongest": 1, "kinetic_energy_and_motion": "Tb 86%"}, {"frequency_cm-1": 97, "symmetry": "E2", "area_percent_of_strongest": 1, "kinetic_energy_and_motion": "Tb 47%, Sn 27%, S 19%"}, {"frequency_cm-1": 101, "symmetry": "E1", "area_percent_of_strongest": "<1", "kinetic_energy_and_motion": "Tb 66%, Cu 19%"}, {"frequency_cm-1": 112, "symmetry": "E2", "area_percent_of_strongest": "<1", "kinetic_energy_and_motion": "Cu 52%, S 30%"}, {"frequency_cm-1": 118, "symmetry": "E1", "area_percent_of_strongest": 7, "kinetic_energy_and_motion": "Tb 41%, Cu 35%, S 24%"}, {"frequency_cm-1": 118, "symmetry": "A", "area_percent_of_strongest": 3, "kinetic_energy_and_motion": "Sn 49%, S 26%, Tb 25%"}, {"frequency_cm-1": 146, "symmetry": "A", "area_percent_of_strongest": 8, "kinetic_energy_and_motion": "Tb 93%"}, {"frequency_cm-1": 182, "symmetry": "A", "area_percent_of_strongest": "<1", "kinetic_energy_and_motion": "S 93%"}, {"frequency_cm-1": 185, "symmetry": "E2", "area_percent_of_strongest": 2, "kinetic_energy_and_motion": "S 85%"}, {"frequency_cm-1": 192, "symmetry": "E1", "area_percent_of_strongest": 9, "kinetic_energy_and_motion": "S 89%"}, {"frequency_cm-1": 195, "symmetry": "A", "area_percent_of_strongest": 3, "kinetic_energy_and_motion": "S 76%, Tb 17%"}, {"frequency_cm-1": 202, "symmetry": "E1", "area_percent_of_strongest": 6, "kinetic_energy_and_motion": "S 89%"}, {"frequency_cm-1": 208, "symmetry": "A", "area_percent_of_strongest": 5, "kinetic_energy_and_motion": "S 87%"}, {"frequency_cm-1": 211, "symmetry": "E2", "area_percent_of_strongest": 7, "kinetic_energy_and_motion": "S 96%"}, {"frequency_cm-1": 214, "symmetry": "E1", "area_percent_of_strongest": 8, "kinetic_energy_and_motion": "S 91%"}, {"frequency_cm-1": 226, "symmetry": "E1", "area_percent_of_strongest": 3, "kinetic_energy_and_motion": "S 91%"}, {"frequency_cm-1": 226, "symmetry": "E2", "area_percent_of_strongest": 1, "kinetic_energy_and_motion": "S 90%"}, {"frequency_cm-1": 233, "symmetry": "E2", "area_percent_of_strongest": 2, "kinetic_energy_and_motion": "S 95%"}, {"frequency_cm-1": 244, "symmetry": "A", "area_percent_of_strongest": "<1", "kinetic_energy_and_motion": "S 91%"}, {"frequency_cm-1": 270, "symmetry": "E2", "area_percent_of_strongest": "<1", "kinetic_energy_and_motion": "S 93%"}, {"frequency_cm-1": 283, "symmetry": "E1", "area_percent_of_strongest": "<1", "kinetic_energy_and_motion": "S 97%"}, {"frequency_cm-1": 323, "symmetry": "A", "area_percent_of_strongest": 2, "kinetic_energy_and_motion": "S 99%; stretches Cu–S"}, {"frequency_cm-1": 328, "symmetry": "E2", "area_percent_of_strongest": 3, "kinetic_energy_and_motion": "S 74%, Cu 24%; stretches Cu–S"}, {"frequency_cm-1": 330, "symmetry": "E1", "area_percent_of_strongest": "<1", "kinetic_energy_and_motion": "S 73%, Cu 25%; stretches Cu–S"}, {"frequency_cm-1": 348, "symmetry": "A", "area_percent_of_strongest": 100, "kinetic_energy_and_motion": "S 100%"}, {"frequency_cm-1": 361, "symmetry": "E1", "area_percent_of_strongest": 6, "kinetic_energy_and_motion": "S 85%"}, {"frequency_cm-1": 367, "symmetry": "E2", "area_percent_of_strongest": 5, "kinetic_energy_and_motion": "S 82%, Sn 16%"}, {"frequency_cm-1": 388, "symmetry": "A", "area_percent_of_strongest": 5, "kinetic_energy_and_motion": "S 82%, Sn 18%"}], "optical_modes_by_where_symmetry_allows_them": {"Raman": "12E2", "Raman and infrared": "11A + 11E1", "neither Raman nor infrared": "12B"}, "mean_electronic_permittivity": 7.13}, "structure": {"cell": {"a": 9.756, "c": 6.251}, "sites": [["Tb", "6c", 0.1522, 0.3601, 0], ["Cu", "2a", 0, 0, 0.1122], ["Sn", "2b", "1/3", "2/3", 0.4342], ["S", "2b", "1/3", "2/3", 0.815], ["S", "6c", 0.0829, 0.5615, 0.2555], ["S", "6c", 0.1152, 0.2604, 0.5802]], "relaxed_in": "r²SCAN", "starting_structure": "a calculated one from the Materials Project"}, "ground_state": {"method": "r²SCAN", "program": "our DFT code", "energy_above_hull_meV_per_atom": 1, "magnetic_order_without_4f_moments": "none"}, "notes_on_the_results": {"notes": ["Its lines under 50 cm⁻¹ aren't counted among the strongest, in the shares or in the efficiencies. They lie close to the laser's own line, and their areas go nearly as the inverse square of an unsure frequency. As calculated, and in percent of the strongest line above 50 cm⁻¹, the area is 2 at 36 cm⁻¹.", "In the vibration at 348 cm⁻¹, with the largest move of an atom taken as 0.1 Å, the first-order changes of length include +0.07 to +0.10 Å for Sn–S (2.38 to 2.40 Å long) and −0.04 to 0.00 Å for Tb–S (2.73 to 3.15 Å long, and changing most at 2.85).", "For the three strongest lines above 50 cm⁻¹, the sites with at least 15% of the kinetic energy are: S2 (60%) and S1 (39%) in the A line at 348 cm⁻¹; S2 (46%) and S3 (40%) in the E1 line at 192 cm⁻¹; S2 (61%) and S3 (19%) in the E1 line at 214 cm⁻¹. An element's sites are numbered in the structure's order.", "With a least direct gap of only 1.86 eV in r²SCAN, the Raman strengths are rough, and in our test a gap of 1.2 eV gave ZnO the wrong strongest line. They grow fast as a gap narrows, so any error in the gap shows in them, and a laser of 2.33 eV that is near the real gap, or above it, gives other strengths, by resonance.", "Polar modes are given at their transverse frequencies, with only the Raman area that is scattered within about 15 cm⁻¹ of those. Their longitudinal and oblique waves scatter at other frequencies, up to 397 cm⁻¹, and are left out of the lines, the total and the shares."]}, "run_times": {"this_property": ["Our DFT code, r²SCAN DFPT Γ-point phonons, permittivity and Born charges with their ground state (24 atoms, 45 k-points, 288-point k-mesh for the field's response in a reduced basis): 32 min on 16 vCPUs (AMD EPYC).", "Our DFT code, r²SCAN DFPT Raman tensors and χ⁽²⁾ with their ground state (24 atoms, 36 k-points, 288-point k-mesh for the field's response in a reduced basis): 60 min on 32 vCPUs (Intel Xeon).", "Together these used 41 vCPU-hours."]}}